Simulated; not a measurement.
{"formula": "SnGeSe2", "space_group": "Pmc2_1", "property": "surface energy and band edges", "of": {"face": "(0 0 1)", "terminations": ["Ge, with Se at 0.20 Å beneath it as cut", "Sn, with Se at 0.46 Å beneath it as cut"]}, "method": {"name": "r²SCAN+rVV10 on a slab", "program": "dft"}, "notes": ["The slab's two sides differ, so its energy and stress are their means, and any pair of numbers is in the order of the terminations.", "The slab is bare and stoichiometric. A learned potential (PET-OMat) chose its cut.", "The values leave out spin–orbit coupling."], "caution": "Some of these results are doubtful; see the notes after them.", "structure": {"cell": {"a": 3.951, "b": 4.58, "c": 11.187}, "sites": [["Sn", "2a", 0, 0.1354, 0], ["Ge", "2b", 0.5, 0.3762, 0.2366], ["Se", "2a", 0, 0.261, 0.7542], ["Se", "2b", 0.5, 0.2692, 0.4585]], "relaxed_in": "r²SCAN+rVV10", "starting_structure": "a calculated one from the Materials Project", "slab": {"atoms": 16, "thickness_A": 22.4, "surface_cell": {"a": 3.95, "b": 4.58, "gamma": 90.0}}}, "values": {"mean_surface_energy_J_per_m2": null, "ionisation_energy_eV": null, "electron_affinity_eV": null}, "ground_state": {"method": "r²SCAN+rVV10", "program": "dft", "energy_above_hull_meV_per_atom": 21, "magnetic_order": "none"}, "notes_on_the_results": {"notes": ["As cut, the slab seems to have an electric field inside, from a polar cut or from charge that passes between its sides, and it wasn't relaxed. Another termination of this face needn't have one. Such a field tilts a slab's levels, and makes its energy depend on its thickness. So its figures are unreliable, and none is given as a value.", "The cut breaks only long contacts, 11.1 Sn–Ge (3.48 Å) and 5.5 Sn–Se (3.37 Å) per nm², for the two new faces together.", "The remaining notes are on the crystal's structure and ground state.", "At its size, the gap in r²SCAN+rVV10 is typically 20 to 40% too narrow, by our tests, and can be under half the real one."], "on_the_method": {"known_error": "None applies, since it gives no value."}}, "run_times": {"this_property": ["The learned potential PET-OMat, first guess at the structure, which DFT may not use (8 atoms): 9 s on 4 vCPUs (Intel Xeon).", "The learned potential PET-OMat, screening and relaxations of candidate slabs, 4 runs (at most 128 atoms): from 43 s (1 face) to 2.5 min (12 faces) on 16 vCPUs (AMD EPYC), summing to 5.7 min.", "r²SCAN+rVV10 single point, 11 runs: from 11 s (16 atoms, 56 k-points, cell with vacuum) to 84 s (40 atoms, 56 k-points, cell with vacuum) on 16 vCPUs (AMD EPYC), summing to 6.2 min.", "r²SCAN+rVV10 single point (24 atoms, 10 k-points, cell with vacuum): 53 s on 4 vCPUs (AMD EPYC).", "r²SCAN+rVV10 single point, 7 runs: from 13 s (8 atoms, 224 k-points) to 2.4 min (24 atoms, 16 k-points, cell with vacuum) on 4 vCPUs, summing to 6.6 min.", "r²SCAN+rVV10 relaxation in a fixed cell, 3 runs (cell with vacuum): from 4.8 min (24 atoms, 12 k-points, 5 steps) to 6.0 min (32 atoms, 8 k-points, 8 steps) on 4 vCPUs (Intel Xeon), summing to 17 min.", "r²SCAN+rVV10 relaxation in a fixed cell, 3 runs (cell with vacuum): from 60 s (40 atoms, 12 k-points, 5 steps) to 3.5 min (48 atoms, 8 k-points, 15 steps) on 16 vCPUs, summing to 5.8 min.", "r²SCAN+rVV10 single point with band energies, 3 runs (cell with vacuum): from 80 s (40 atoms, 16 k-points, bands at 21 k-points) to 92 s (40 atoms, 24 k-points, bands at 21 k-points) on 16 vCPUs (AMD EPYC), summing to 4.3 min.", "r²SCAN+rVV10 single point with band energies, 2 runs (8 atoms, bands at 1 k-point): 15 s (72 k-points) and 17 s (120 k-points) on 4 vCPUs (AMD EPYC).", "HSE06 single point with band energies (8 atoms, 72 k-points, bands at 8 k-points): 25 s on 16 vCPUs (AMD EPYC).", "HSE06 single point, 3 runs (cell with vacuum): from 83 s (24 atoms, 10 k-points) to 2.1 min (32 atoms, 6 k-points) on 16 vCPUs (AMD EPYC), summing to 5.3 min.", "Together these used 9.0 vCPU-hours.", "These runs were for 4 cuts of its faces together."]}}